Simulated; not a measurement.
{"material": "amorphous Si₉₀Ba₁₀ oxide", "nominal_atomic_percent": {"Ba": 3.45, "O": 65.52, "Si": 31.03}, "how_its_cells_were_made": "The learned potential PET-MAD-S 1.6 cooled 6 melts of about 100 atoms (starting temperature 4300 to 4500 K) at 94 to 98 K/ps, with its pressure corrected to DFT's, to 45% of their starting temperature, and then to 300 K in a few ps. VASP, in r²SCAN+rVV10 without spin, then relaxed each glass's atoms and volume at 0 K. Springs kept the hot anions from pairing. So fast a quench leaves more disorder than a real glass has, and the composition may really crystallise or unmix.", "cell": "Number 2 of 6. One cell's values scatter about the glass's.", "atoms_in_the_cell": {"Ba": 4, "O": 66, "Si": 31}, "structure": {"method": "A learned potential's quench, last relaxed in r²SCAN+rVV10 by our DFT code.", "cubic_cell_side_angstrom": 11.481, "positions_angstrom": {"Ba": [[6.22, 3.88, 7.71], [6.96, 10.32, 0.79], [3.04, 1.49, 6.34], [7.3, 6.33, 0.03]], "O": [[10.31, 4.55, 5.35], [8.51, 9.46, 6.89], [8.9, 3.55, 7.36], [3.07, 8.03, 1.59], [10.19, 5.77, 0.44], [1.91, 8.31, 10.73], [8.62, 3.73, 0.26], [0.08, 0.51, 2.21], [10.68, 5.36, 7.82], [5.8, 8.1, 1.27], [8.17, 0.4, 8.03], [4.13, 2.73, 8.63], [10.89, 9.48, 5.88], [3.87, 1.28, 10.94], [7.06, 1.3, 3.85], [0.58, 0.63, 11.14], [5.28, 10.13, 10.51], [11.36, 3.44, 0.68], [5.64, 2.05, 6.05], [0.67, 0.55, 6.75], [3.17, 7.33, 6.48], [5.44, 5.27, 4.56], [1.41, 8.03, 8.23], [6.94, 3.8, 2.86], [4.66, 7.68, 3.6], [2.16, 9.75, 6.43], [9.15, 2.95, 3.85], [1.25, 7.98, 4.78], [0.74, 1.71, 4.48], [0.57, 3.2, 6.66], [4.98, 1.08, 1.8], [4.15, 0.12, 8.57], [1.04, 10.37, 9.28], [1.93, 1.39, 9.1], [0.44, 7.66, 1.3], [4.44, 3.51, 0.68], [10.28, 3.92, 9.8], [2.88, 5.87, 4.35], [9.85, 7.05, 2.75], [9.03, 10.36, 9.88], [10.86, 8.46, 10.0], [7.67, 6.26, 3.72], [10.42, 10.23, 0.55], [4.74, 0.31, 4.37], [7.64, 4.14, 5.4], [2.26, 3.46, 2.32], [9.5, 7.2, 5.57], [1.48, 10.07, 1.14], [8.67, 8.91, 4.2], [2.64, 0.64, 2.93], [3.9, 9.04, 8.4], [6.39, 2.18, 11.3], [2.14, 5.0, 0.55], [8.65, 1.36, 10.5], [6.89, 11.17, 5.81], [0.29, 5.29, 2.47], [4.27, 5.44, 2.23], [1.12, 5.71, 6.16], [8.17, 1.65, 1.64], [8.13, 5.3, 9.16], [9.87, 1.88, 5.87], [8.62, 8.39, 0.04], [10.68, 0.82, 8.97], [6.24, 10.03, 8.06], [1.06, 10.53, 4.15], [4.48, 10.09, 2.41]], "Si": [[0.94, 9.49, 5.36], [4.16, 0.13, 2.86], [9.42, 4.59, 8.52], [9.17, 0.38, 9.3], [6.11, 0.91, 5.09], [7.88, 2.43, 3.06], [3.56, 1.45, 9.35], [11.47, 1.75, 6.02], [2.07, 6.74, 5.43], [1.03, 4.21, 1.53], [8.9, 7.27, 4.03], [7.45, 10.65, 7.22], [4.91, 10.2, 8.99], [0.26, 11.11, 0.87], [9.18, 3.38, 5.55], [9.42, 8.85, 5.71], [7.97, 2.24, 0.15], [0.69, 0.45, 9.51], [0.9, 8.79, 9.56], [9.75, 9.27, 10.86], [2.72, 8.58, 7.43], [3.36, 4.38, 1.45], [4.33, 6.11, 3.71], [6.96, 4.85, 4.12], [1.1, 0.5, 3.47], [10.16, 4.21, 11.36], [11.41, 4.71, 6.52], [4.54, 8.46, 2.15], [10.94, 6.48, 1.74], [1.75, 8.5, 0.84], [4.89, 1.98, 0.45]]}}, "density": {"method": "The volume that VASP's r²SCAN+rVV10 gave after the learned potential's quench.", "known_error": "It was 4% from the measured density (root mean square) in 45 oxide glasses and dense films.", "g_per_cm3": 2.72}, "thermal_conductivity": {"method": "Calculated by the harmonic theory of Allen and Feldman, in r²SCAN+rVV10 without spin, by our plane-wave PAW DFT code. That relaxed the cell's atoms again at its volume, to 0.003 eV/Å, and found its force constants by perturbation theory, at 500 eV and Γ. They were interpolated to 4×4×4 wavevectors, with the long-ranged forces of the Born charges. A mode's diffusivity sums its couplings to the others by the heat flux, and we gave that sum's delta function a Gaussian's standard deviation of 1.4 meV, which is four spacings of the lower half of the modes. The modes have Bose–Einstein statistics, and the structure is frozen at every temperature. Anharmonicity, the long free paths of sound waves, any electrons' heat and a film's interfaces are left out.", "known_error": "It usually reads low, and it failed its check on films. For about 55 bulk oxide glasses at room temperature, it gave a median 0.8 of the measured value, and 0.65 to 1.1 for eight in ten. About a quarter of those were measured as diffusivities, which we multiplied by our own heat capacities. For 19 oxide and nitride films the median was 0.8 too, but that range was 0.5 to 1.6, and it predicted the changes between one laboratory's films no better than assuming none. In–Zn and In–Ga–Zn oxides read 0.45 to 0.75, and no oxide of Hf or Zr could be checked. Other temperatures are nearly unchecked, and the cold values can be much lower still, as Si₃N₄'s was at 100 K.", "at_300_k_w_per_m_k": 0.836, "along_x_y_and_z_at_300_k_w_per_m_k": [0.936, 0.754, 0.819], "by_temperature_w_per_m_k": {"100 K": 0.423, "150 K": 0.582, "200 K": 0.694, "250 K": 0.775, "300 K": 0.836, "400 K": 0.92, "500 K": 0.972, "600 K": 1.01}}, "dielectric_response": {"method": "Perturbation theory in r²SCAN+rVV10 by our DFT code, on a shifted 2×2×2 mesh, with the ions' part from the harmonic modes at Γ. One soft mode can dominate that part in a cell.", "known_error": "These weren't themselves checked against measurements. In 356 oxide cells both constants were a median 2% above those of a method in VASP, whose static constant erred by about 25% against measured oxides. That one was 1.6 to 1.8 times too high for five of nine films with much La or Zr, and only 0.4 to 0.6 of the four highest measured constants, those of Nb₂O₅, SrTa₂O₆, LaLuO₃ and a bismuth borate.", "electronic_dielectric_constant": 2.31, "static_dielectric_constant": 5.37, "mean_born_charges_e": {"Ba": 2.57, "O": -1.65, "Si": 3.18}}, "run_times": ["r²SCAN+rVV10 relaxation, perturbation theory with a field and Allen–Feldman sums in our DFT code (101 atoms): 495 s on 16 vCPUs (AMD EPYC)."]}